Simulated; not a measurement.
{"formula": "EuPdTeO6", "space_group": "P312", "property": "electric field gradients and quadrupole couplings", "method": {"name": "r²SCAN", "program": "our DFT code", "known_error": "In our tests on 74 crystals, none a known magnet or with a U, 83 quadrupole couplings lay typically 10% from the measured ones, but small ones can be far off, and in four salts with nearly degenerate d orbitals Fe's Mössbauer splittings were mostly 1.6 to 3 times too large."}, "notes": ["The gradients are for atoms at rest. Vzz is the tensor's principal value of largest size. A coupling is the size of eQVzz/h, for the isotope's tabulated quadrupole moment Q (Stone, IAEA, INDC(NDS)-0833, 2021).", "Spin–orbit coupling is left out, which can move the gradients at and beside Eu and Te. In our tests it moved some heavy elements' by next to nothing, and Bi's in Bi₂Se₃ by over half.", "The remaining notes are on the crystal's structure and ground state.", "r²SCAN can make the volume of a compound of divalent Eu 5% too small. It also binds trivalent Eu too weakly, by about 0.6 eV for each Eu atom beyond its usual error, in our test against measurement.", "r²SCAN can give a metal moments that are too large, or that the real one lacks, and can choose the wrong order."], "caution": "Some of these results are doubtful; see the notes after them.", "structure": {"cell": {"a": 5.238, "c": 5.116}, "sites": [["Eu", "1a", 0, 0, 0], ["Pd", "1d", "1/3", "2/3", 0.5], ["Te", "1f", "2/3", "1/3", 0.5], ["O", "6l", 0.3734, 0.0169, 0.713]], "relaxed_in": "r²SCAN", "starting_structure": "a guess, made by putting other elements into another crystal's structure, and relaxing or resizing it with learned potentials"}, "values": {"sites": {"Eu": {"Vzz_1e21_V_per_m2": null}, "Pd": {"Vzz_1e21_V_per_m2": null}, "Te": {"Vzz_1e21_V_per_m2": 3.59, "asymmetry": 0.31}, "O": {"Vzz_1e21_V_per_m2": -12.2, "asymmetry": 0.61, "isotope": "17O", "quadrupole_coupling_size_MHz": 7.52, "highest_NQR_line_MHz": 2.12}}}, "ground_state": {"method": "r²SCAN", "program": "our DFT code", "energy_above_hull_meV_per_atom": 0, "magnetic_order": "ferromagnetic"}, "repeats": [{"of": "a calculation of field gradients", "report": ["Where the record gives no value, any figure that this repeat has for it isn't a value either.", "Electric field gradients at O, by VASP in r²SCAN, for the crystal at rest. Vzz is the tensor's principal value of largest size, in 10²¹ V/m², and η its asymmetry. C_Q is the size of eQVzz/h, for ¹⁷O, which has spin 5/2 and Q = −25.6 mb. Every atom is held where it was in our DFT code's calculation of the field gradients.", "O: Vzz = −12.5 to −11.2 at 88° to its shortest bond (to Te) and η = 0.57 to 0.68, so ¹⁷O has C_Q = 6.96 to 7.72 MHz and its highest NQR line at 1.94 to 2.18 MHz.", "Vzz at other sites: Eu −9.33, Pd −4.75, Te +3.82. Vzz at Eu is unsure, since the f shell isn't half full, and this calculation can't be relied on for which of its orbitals are filled. Vzz at Pd is unsure, since it's what is left of large parts that cancel, on which our codes have disagreed.", "Spin–orbit coupling is left out, which can move the gradients at and beside Eu and Te.", "In our tests in r²SCAN, gradients of over 10²¹ V/m² differed between the two codes by 2.5% in the median, and by 14% or more at one site in ten.", "The number of sites follows from the structure, which the repeat holds, so it isn't checked."]}], "notes_on_the_results": {"notes": ["In 10²¹ V/m², Vzz comes out as −9.84 (asymmetry 0.22) at Eu. That isn't given as a value, since the f shell isn't half full, and this calculation can't be relied on for which of its orbitals are filled.", "In 10²¹ V/m², Vzz comes out as −6.46 (asymmetry 0.04) at Pd. That isn't given as a value, since it's what is left of large parts that cancel, on which our codes have disagreed.", "By Löwdin's projections, O's p orbital along the axis of Vzz holds 1.86 electrons, and the two across it 1.56 each on average. These counts move charge from anions to cations, so they compare only between sites with like neighbours, and to about 0.03 electron. In our tests such counts followed large changes of a gradient, but not always those of about 10%.", "At Te, a coarser mesh of k-points may change the gradient by up to a quarter, or by 0.04 × 10²¹ V/m² where it is small.", "The gradients are those of the magnetic state, whose order, uneven filling of the orbitals or slight distortion can give a site a gradient or an asymmetry that the structure's symmetry forbids. Where it makes a site's atoms differ, the largest is given. Vzz runs from −12.2 to −11.0 at O. An NQR line leaves out the hyperfine field of that order, which would split it.", "The remaining notes are on the crystal's structure and ground state.", "Its Eu has a moment of about 6 μB, which marks it as trivalent, or nearly so. The real trivalent ion has no moment in its ground state, since its orbital moment, which is left out here, cancels its spin. r²SCAN also puts its one empty majority-spin 4f level at or just above the Fermi level, which closes any real gap or makes it far too narrow.", "A distortion to a lower symmetry strains the crystal by up to 0.8% and shifts atoms by up to 0.05 Å, which is averaged out in the structure that is given.", "r²SCAN puts europium's filled 4f states too high, which often closes a gap, and then makes its magnetic order unreliable. In that functional the crystal's electrons nearly fill whole bands, so the real one may well be a semiconductor."]}, "run_times": {"this_property": ["Our DFT code, r²SCAN single point with electric field gradients, 2 runs (9 atoms, spin-polarised): 2.3 min (1,584 k-points) and 5.1 min (3,200 k-points) on 16 vCPUs (AMD EPYC).", "Our DFT code, r²SCAN single point (9 atoms, 720 k-points, spin-polarised): 3.6 min on 16 vCPUs (Intel Xeon).", "Together these used 2.9 vCPU-hours."]}}